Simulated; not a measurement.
{"formula": "WB2", "space_group": "P6_3/mmc", "property": "dilute substitutional solute", "of": {"solute": "Zr", "on_the_site_of": "W"}, "method": {"name": "r²SCAN supercell, relaxed in a fixed cell and corrected for its strain", "program": "dft", "known_error": "In pure non-magnetic metals, plain r²SCAN missed 22 measured heats of solution by 0.13 eV on average and up to 0.5, 32 changes of volume by 0.6 Å³ and up to 3.8, with transition metals' the worst, and 18 bindings with a vacancy by 0.07 eV and up to 0.2, and all three heats at saturation were 0.3 to 0.7 eV too high; no compound was checked."}, "notes": ["One atom of Zr took the place of one of W in a supercell of 108 atoms that repeats every 9.0 Å, and the atoms were relaxed in the fixed cell.", "The values leave out spin–orbit coupling.", "The remaining notes are on the crystal's structure and ground state.", "A real form can lie above another if it is made at high pressure or temperature. DFT can also misrank two forms, as r²SCAN puts rutile above anatase, and hcp Co above bcc."], "values": {"replaces": "W", "heat_of_solution_from_its_element_eV": -1.52, "chemical_potential_of_the_replaced_atom_for_that_heat_from_its_element_eV": -0.51, "heat_of_solution_at_saturation_eV": 1.17, "change_of_volume_Å3_per_solute_atom": 4.9}, "structure": {"cell": {"a": 3.01, "c": 13.971}, "sites": [["W", "4f", "1/3", "2/3", 0.6354], ["B", "2b", 0, 0, 0.25], ["B", "2c", "1/3", "2/3", 0.25], ["B", "4f", "1/3", "2/3", 0.0232]], "relaxed_in": "r²SCAN", "starting_structure": "a measured one from the Crystallography Open Database"}, "ground_state": {"method": "r²SCAN", "program": "dft", "energy_above_hull_meV_per_atom": 34, "magnetic_order": "none"}, "notes_on_the_results": {"notes": ["Its heat of solution on W is −1.52 eV, counted from ω-Zr (space group P6/mmm, lower in r²SCAN than its usual form), so dissolving it gives off heat. That is for the growth of the host that favours the solute most, with a chemical potential, counted from the element at 0 K, of −0.51 eV for W, in equilibrium with solid WB₃ (structure by analogy) and solid WB from the Materials Project. At saturation the heat on W is 1.17 eV, with chemical potentials, counted from the elements at 0 K, of −2.70 eV for Zr and −0.51 eV for W, in equilibrium with solid WB₃ (structure by analogy), solid WB from the Materials Project and solid ZrB₂ from the Materials Project. That heat depends on how stable solid WB₃ really is, for which only a predicted structure was used. The higher the heat at saturation, the less dissolves there. The other elements' sites weren't calculated, and may be cheaper.", "Relaxing moves the nearest atoms: 10 B by 0.04 Å outwards on average. The Zr stays on the site, and as nearest neighbours has 10 B at 2.27 to 2.40 Å. By the cell's stress and the host's bulk modulus, each atom of Zr would swell the crystal by 4.9 Å³, or 53% of a mean atom's volume. For the fixed cell's strain, 0.02 eV has been taken off its energy there. The Zr has next to no moment.", "No site between the atoms was calculated. The cell was relaxed again after the Zr had been pushed 0.3 Å off its place, so that no symmetry could hold it. That gained no more than 0.02 eV. A lower form may still have been missed. Zero-point motion and the entropy of vibrations are left out.", "The remaining notes are on the crystal's structure and ground state.", "The crystal lies 34 meV per atom above another structure of this formula, one from our own calculations in space group P6_3/mmc too but with its atoms arranged differently."]}, "run_times": {"this_property": ["Choice of a supercell: 2 s on 16 vCPUs (AMD EPYC).", "r²SCAN single point (12 atoms, 2,205 k-points): 9 s on 16 vCPUs (AMD EPYC).", "r²SCAN single point, 4 runs: from 7 s (12 atoms, 2,205 k-points) to 2.1 min (108 atoms, 245 k-points) on 16 vCPUs (AMD EPYC), summing to 3.4 min.", "r²SCAN relaxation in a fixed cell, 3 runs (108 atoms, 18 k-points): from 34 s (4 steps) to 90 s (6 steps) on 16 vCPUs (AMD EPYC), summing to 2.7 min.", "Together these used 1.7 vCPU-hours.", "Its runs, timed or not, include those on the perfect crystal, but not any shared ones behind its elements' energies and its competing phases."]}}